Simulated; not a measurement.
{"formula": "AgTe2Se", "space_group": "R3m", "property": "plasma frequency and Fermi velocity", "method": {"name": "r²SCAN+rVV10", "program": "The DFT code and BoltzTraP2 26.3.1", "known_error": "In our tests on 28 metals, its plasma frequencies missed the measured ones by 13% in the median and were mostly too high, most of all in the magnets Fe and FeSn, at 1.7 and 2.6 times the measured."}, "notes": ["BoltzTraP2 interpolated the bands from 1513 irreducible k-points. The sums over the Fermi surface are at 300 K, without spin–orbit coupling. The plasma frequency is Drude's, unscreened. All electrons are taken to have one mean free path λ, which isn't calculated. Correlations that make electrons heavier are left out."], "caution": "The crystal's structure or ground state is in some doubt; see the notes after the results.", "structure": {"cell": {"a": 4.167, "c": 20.316}, "sites": [["Ag", "3a", 0, 0, 0], ["Te", "3a", 0, 0, 0.2511], ["Te", "3a", 0, 0, 0.4899], ["Se", "3a", 0, 0, 0.7326]], "relaxed_in": "r²SCAN+rVV10", "starting_structure": "a calculated one from the Alexandria database"}, "values": {"plasma_frequency_eV": 6.45, "rms_fermi_velocity_1e5_m_per_s": 8.29, "resistivity_times_mean_free_path_1e-16_ohm_m2": 10.3, "lowest_plasma_frequency_eV": 6.08, "highest_plasma_frequency_eV": 7.14, "resistivity_times_mean_free_path_along_best_axis_1e-16_ohm_m2": 8.41, "resistivity_times_mean_free_path_along_worst_axis_1e-16_ohm_m2": 11.6}, "ground_state": {"method": "r²SCAN+rVV10", "program": "dft", "energy_above_hull_meV_per_atom": 98, "magnetic_order": "none"}, "notes_on_the_results": {"notes": ["The plasma frequency is 6.08 eV in the ab plane and 7.14 along c, with a root mean square of 6.45. On their own k-mesh, these sums have 0.59 states per eV and atom at the Fermi level.", "The resistivity times λ is 11.6 × 10⁻¹⁶ Ω m² in the ab plane and 8.41 along c, with a harmonic mean of 10.3.", "The remaining notes are on the crystal's structure and ground state.", "Another structure of this formula, one from Alexandria in space group I4mm, lies 59 meV per atom below the crystal."]}, "run_times": {"this_property": ["r²SCAN+rVV10 single point with band energies, 5 runs (4 atoms, 500 k-points): from 22 s (bands at 98 k-points) to 42 s (bands at 320 k-points) on 4 vCPUs (Intel Xeon), summing to 2.8 min.", "r²SCAN+rVV10 single point with band energies, 2 runs (4 atoms, 500 k-points): 14 s (bands at 512 k-points) and 32 s (bands at 1,513 k-points) on 16 vCPUs (Intel Xeon).", "BoltzTraP2, band interpolation and Boltzmann transport, 4 runs (4 atoms, 4 bands): from 11 s (98 irreducible k-points) to 20 s (1,513 irreducible k-points) on 4 vCPUs (AMD EPYC), summing to 56 s.", "Together these used 27 vCPU-minutes."]}}